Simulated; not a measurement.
{"material": "amorphous Mg₀.₆P₀.₄O₁.₆ on Si", "family": "amorphous insulators on silicon, germanium and other cubic channels", "design": {"channel": "Si", "host": "Mg", "guest": "P", "share": 0.4, "nitrogen": 0}, "what": "one periodic stack of amorphous Mg₀.₆P₀.₄O₁.₆ and Si(001), with two interfaces", "formula": "Mg30O96P20Si88", "method": "A stack is periodic, with two abrupt interfaces on Si(001), and has no native oxide, interlayer, hydrogen or fixed charge. The insulator has just enough extra anions to take the electrons of the faces' cut bonds. The insulator was melted and quenched between the faces by the learned potential PET-MAD, with every mass set to 25 u, under restraints that keep the channel whole, its back bonds free of anions, the anions apart and the film unpolarised. Then r²SCAN relaxed it for up to about eight steps at one k-point, with the channel's inner planes held, and lined up the two sides by the potentials at their atoms. The insulator's edges are medians over 6 cells of the glass alone, which PET-MAD quenched and r²SCAN relaxed. They are from PBE0 with 1/ε∞ of exact exchange, in one snapshot of PET-MAD's zero-point and 300 K vibrations. The channel's edges are HSE06's at r²SCAN's lattice, with the valence edge raised as spin–orbit coupling raises r²SCAN's. The code is our DFT code, but for the channel's lattice and spin–orbit shift and the glass's ε∞, which are VASP's.", "check_against_measurements": {"summary": "This method failed its check, against internal photoemission from one group on 12 channels and photoemission from seven groups on silicon. Between channels, a change in the insulator's conduction edge over the channel's valence edge was 0.68 eV off (root mean square), where 0.5 was allowed and predicting no change gives 0.70. A change of insulator was 0.69 eV off for electrons, against 0.64, and 0.87 for holes, against 0.92. Without silica, both were about twice as far off as predicting no change. Against internal photoemission, the conduction edges of insulators other than silica lay 0.5 eV too low on silicon, on average, and 0.5 eV too high on germanium. Barriers for holes were 0.7 eV too high on average, and Al₂O₃'s and HfO₂'s on silicon 0.9 to 2.3 eV too high. Nine of the alloy channels weren't compared, SiGe among them. The channel's gap, which the barrier for electrons subtracts, is unchecked, as are the density, the permittivity and the bonds.", "properties": {}}, "caveats": ["The potential feels no long-range field, and it sets where the ions near the interface end up, and so the interface's dipole. Melting eight pairs again in r²SCAN moved their mean barriers by up to 0.7 eV, and the standard errors leave that out.", "A stack has a gap if r²SCAN gives it over 0.3 eV at its one k-point. The others are averaged in, and the mean is unsound if they are the majority.", "By our own rule, a cell is partly crystallised if its cations' strongest Bragg peak is over half a perfect crystal's. Glassy ones have 0.15 to 0.4 of it, and some lie between.", "The hybrid's gaps of these glasses can miss those of real films by about 2 eV either way. Silica's is 9.9 eV against a measured 8.9 (Afanas'ev and Stesmans, 2000)."], "against_photoemission": "This very pair wasn't compared. In the check's MgO on Si, the insulator's conduction edge over the channel's valence edge is 0.80 eV below one group's measured value, and the barrier for holes is 0.31 eV above what follows from that group's gap of the insulator. This design may miss by another amount.", "this_stack": {"electron_barrier_ev": 3.952, "hole_barrier_ev": 3.329, "r2scan_gap_at_one_k_point_ev": 0.034}, "mean_of_all_stacks": {"electron_barrier_ev": 3.05, "hole_barrier_ev": 4.231, "percent_with_a_gap": 60.0}, "partly_crystallised": false, "strongest_bragg_peak_of_the_cations": 0.213, "mean_atom_of_the_channel_faces": {"bonds_to_insulator_anions": 2.0, "bonds_to_insulator_cations": 0.25, "bonds_along_the_face": 0.0, "share_with_under_four_bonds": 0.0}, "largest_force_left_ev_angstrom": 0.089, "quench_ps": 14.7, "structure_from_learned_potential": {"lattice_angstrom": [[10.88, 0.0, 0.0], [0.0, 10.88, 0.0], [0.0, 0.0, 31.916]], "sites_fractional": [["Si", 0.0101, 0.038, 0.4236], ["Si", 0.2433, 0.2354, 0.4257], ["Si", 0.9716, 0.4681, 0.4259], ["Si", 0.2622, 0.7916, 0.43], ["Si", 0.4862, 0.9798, 0.4231], ["Si", 0.7626, 0.2657, 0.4186], ["Si", 0.5211, 0.5313, 0.4357], ["Si", 0.7341, 0.7378, 0.4278], ["Si", 0.1289, 0.3775, 0.3847], ["Si", 0.3795, 0.1262, 0.3826], ["Si", 0.1181, 0.8835, 0.3849], ["Si", 0.3696, 0.6303, 0.3909], ["Si", 0.6144, 0.3861, 0.3858], ["Si", 0.8728, 0.1298, 0.3774], ["Si", 0.6262, 0.8698, 0.3821], ["Si", 0.8728, 0.6237, 0.3858], ["Si", 0.0056, 0.255, 0.3394], ["Si", 0.2496, 0.001, 0.341], ["Si", 0.9993, 0.7491, 0.3429], ["Si", 0.2524, 0.5056, 0.3435], ["Si", 0.5014, 0.2542, 0.3414], ["Si", 0.7477, 0.9971, 0.3398], ["Si", 0.4948, 0.7462, 0.3421], ["Si", 0.7483, 0.5008, 0.3417], ["Si", 0.125, 0.125, 0.2983], ["Si", 0.375, 0.375, 0.2983], ["Si", 0.125, 0.625, 0.2983], ["Si", 0.375, 0.875, 0.2983], ["Si", 0.625, 0.125, 0.2983], ["Si", 0.875, 0.375, 0.2983], ["Si", 0.625, 0.625, 0.2983], ["Si", 0.875, 0.875, 0.2983], ["Si", 0.0, 0.0, 0.2557], ["Si", 0.25, 0.25, 0.2557], ["Si", 0.0, 0.5, 0.2557], ["Si", 0.25, 0.75, 0.2557], ["Si", 0.5, 0.0, 0.2557], ["Si", 0.75, 0.25, 0.2557], ["Si", 0.5, 0.5, 0.2557], ["Si", 0.75, 0.75, 0.2557], ["Si", 0.125, 0.375, 0.213], ["Si", 0.375, 0.125, 0.213], ["Si", 0.125, 0.875, 0.213], ["Si", 0.375, 0.625, 0.213], ["Si", 0.625, 0.375, 0.213], ["Si", 0.875, 0.125, 0.213], ["Si", 0.625, 0.875, 0.213], ["Si", 0.875, 0.625, 0.213], ["Si", 0.0, 0.25, 0.1704], ["Si", 0.25, 0.0, 0.1704], ["Si", 0.0, 0.75, 0.1704], ["Si", 0.25, 0.5, 0.1704], ["Si", 0.5, 0.25, 0.1704], ["Si", 0.75, 0.0, 0.1704], ["Si", 0.5, 0.75, 0.1704], ["Si", 0.75, 0.5, 0.1704], ["Si", 0.125, 0.125, 0.1278], ["Si", 0.375, 0.375, 0.1278], ["Si", 0.125, 0.625, 0.1278], ["Si", 0.375, 0.875, 0.1278], ["Si", 0.625, 0.125, 0.1278], ["Si", 0.875, 0.375, 0.1278], ["Si", 0.625, 0.625, 0.1278], ["Si", 0.875, 0.875, 0.1278], ["Si", 0.0007, 0.9958, 0.0832], ["Si", 0.255, 0.2484, 0.0858], ["Si", 0.9984, 0.4979, 0.084], ["Si", 0.2449, 0.7612, 0.0839], ["Si", 0.5039, 0.9908, 0.0846], ["Si", 0.7565, 0.2467, 0.085], ["Si", 0.4976, 0.5016, 0.0856], ["Si", 0.7554, 0.7439, 0.0822], ["Si", 0.1344, 0.3779, 0.0438], ["Si", 0.3741, 0.1135, 0.0444], ["Si", 0.117, 0.8729, 0.0352], ["Si", 0.3793, 0.6413, 0.0445], ["Si", 0.6212, 0.3677, 0.0457], ["Si", 0.8836, 0.1247, 0.0401], ["Si", 0.6312, 0.8709, 0.0389], ["Si", 0.8723, 0.6105, 0.0363], ["Si", 0.0284, 0.2404, 0.9993], ["Si", 0.2298, 0.0265, 0.9962], ["Si", 0.0159, 0.715, 0.9925], ["Si", 0.2464, 0.5278, 0.004], ["Si", 0.5184, 0.221, 0.0035], ["Si", 0.7326, 0.0224, 0.9989], ["Si", 0.5245, 0.7258, 0.996], ["Si", 0.7155, 0.4949, 0.9959], ["O", 0.78, 0.5642, 0.6518], ["O", 0.363, 0.4402, 0.7308], ["O", 0.4526, 0.2807, 0.9628], ["Mg", 0.785, 0.75, 0.6453], ["Mg", 0.4723, 0.5741, 0.5437], ["O", 0.194, 0.3599, 0.5986], ["O", 0.3213, 0.4661, 0.5431], ["O", 0.4639, 0.4668, 0.6358], ["O", 0.7245, 0.0406, 0.5173], ["P", 0.1588, 0.859, 0.5162], ["O", 0.0375, 0.2929, 0.5129], ["O", 0.8669, 0.3632, 0.4344], ["O", 0.5816, 0.4458, 0.5656], ["O", 0.5993, 0.5964, 0.9862], ["O", 0.5056, 0.5698, 0.8987], ["O", 0.0887, 0.4982, 0.5456], ["O", 0.5893, 0.4685, 0.7297], ["Mg", 0.8285, 0.3026, 0.925], ["Mg", 0.0395, 0.0287, 0.7552], ["O", 0.024, 0.833, 0.5254], ["P", 0.1822, 0.7625, 0.8588], ["P", 0.1182, 0.037, 0.6317], ["O", 0.8455, 0.3333, 0.7002], ["O", 0.3704, 0.0955, 0.8172], ["O", 0.0453, 0.761, 0.8557], ["O", 0.2076, 0.9784, 0.7703], ["Mg", 0.3739, 0.6252, 0.6439], ["O", 0.4902, 0.7657, 0.9453], ["P", 0.5737, 0.8017, 0.6069], ["Mg", 0.4993, 0.4511, 0.9457], ["P", 0.9155, 0.5378, 0.6379], ["P", 0.258, 0.319, 0.8655], ["O", 0.2358, 0.813, 0.5537], ["P", 0.5307, 0.3788, 0.6064], ["O", 0.3036, 0.0113, 0.9523], ["P", 0.8774, 0.013, 0.9214], ["P", 0.9479, 0.4885, 0.866], ["O", 0.4807, 0.0208, 0.8802], ["O", 0.3212, 0.426, 0.8461], ["O", 0.3783, 0.884, 0.4374], ["O", 0.4849, 0.6925, 0.5927], ["O", 0.4879, 0.7718, 0.8682], ["O", 0.5222, 0.1366, 0.7456], ["P", 0.2299, 0.4597, 0.7105], ["P", 0.9968, 0.4239, 0.5164], ["Mg", 0.3334, 0.9205, 0.5924], ["O", 0.2708, 0.8089, 0.6413], ["Mg", 0.3699, 0.9007, 0.908], ["O", 0.7962, 0.807, 0.465], ["O", 0.1582, 0.1619, 0.9856], ["O", 0.936, 0.6654, 0.7513], ["O", 0.2023, 0.3448, 0.9087], ["Mg", 0.6553, 0.1315, 0.7935], ["O", 0.1325, 0.6142, 0.9835], ["O", 0.9142, 0.8933, 0.7611], ["Mg", 0.1084, 0.1413, 0.4957], ["P", 0.5573, 0.7007, 0.9033], ["O", 0.3208, 0.4956, 0.9616], ["O", 0.0608, 0.9307, 0.6087], ["O", 0.7265, 0.7715, 0.7355], ["P", 0.5279, 0.213, 0.7052], ["P", 0.6351, 0.1156, 0.4926], ["O", 0.1394, 0.5028, 0.7443], ["O", 0.1993, 0.7749, 0.477], ["O", 0.2388, 0.566, 0.6798], ["O", 0.5482, 0.026, 0.467], ["O", 0.2413, 0.6791, 0.893], ["O", 0.0016, 0.083, 0.8143], ["O", 0.6262, 0.1252, 0.9881], ["Mg", 0.2946, 0.2101, 0.9427], ["Mg", 0.3795, 0.0267, 0.7584], ["O", 0.0568, 0.4626, 0.8357], ["O", 0.9987, 0.0261, 0.9428], ["O", 0.655, 0.3388, 0.6264], ["O", 0.4552, 0.6474, 0.7099], ["O", 0.3651, 0.2202, 0.8823], ["Mg", 0.1807, 0.0467, 0.8272], ["O", 0.5547, 0.2095, 0.5132], ["O", 0.2464, 0.0713, 0.613], ["O", 0.4591, 0.8654, 0.7727], ["Mg", 0.0163, 0.3081, 0.6694], ["O", 0.2331, 0.8965, 0.8653], ["O", 0.2858, 0.2603, 0.473], ["O", 0.2214, 0.5958, 0.5974], ["O", 0.4117, 0.1949, 0.6807], ["O", 0.5948, 0.7934, 0.6555], ["O", 0.9641, 0.0312, 0.4711], ["O", 0.8886, 0.3583, 0.8704], ["Mg", 0.2843, 0.8119, 0.7713], ["O", 0.9942, 0.5369, 0.908], ["O", 0.4613, 0.5786, 0.7856], ["P", 0.2535, 0.8738, 0.6844], ["Mg", 0.9931, 0.2615, 0.828], ["P", 0.8658, 0.7827, 0.7356], ["Mg", 0.302, 0.2509, 0.6336], ["Mg", 0.8689, 0.9628, 0.8244], ["O", 0.5075, 0.919, 0.594], ["O", 0.9608, 0.3139, 0.9642], ["O", 0.8631, 0.5835, 0.8463], ["O", 0.9141, 0.4163, 0.6134], ["O", 0.4444, 0.2762, 0.593], ["O", 0.703, 0.7851, 0.5891], ["O", 0.0, 0.5145, 0.6748], ["O", 0.1967, 0.3394, 0.6884], ["P", 0.2109, 0.4752, 0.5737], ["Mg", 0.3812, 0.5963, 0.8418], ["O", 0.6921, 0.7168, 0.9049], ["O", 0.9271, 0.3482, 0.775], ["O", 0.8709, 0.9173, 0.8855], ["O", 0.2451, 0.7098, 0.8183], ["O", 0.6968, 0.9745, 0.8134], ["P", 0.8824, 0.2602, 0.7401], ["Mg", 0.5487, 0.8046, 0.7207], ["O", 0.7785, 0.9599, 0.9558], ["O", 0.9116, 0.7904, 0.689], ["O", 0.8211, 0.1335, 0.9061], ["O", 0.8655, 0.441, 0.5293], ["O", 0.1537, 0.9816, 0.6783], ["O", 0.3729, 0.9284, 0.6991], ["Mg", 0.1692, 0.5334, 0.9225], ["Mg", 0.7644, 0.4057, 0.5785], ["Mg", 0.0713, 0.6512, 0.707], ["O", 0.4808, 0.4888, 0.4819], ["O", 0.0198, 0.4974, 0.474], ["Mg", 0.1039, 0.7495, 0.5957], ["O", 0.9539, 0.7542, 0.9509], ["O", 0.5624, 0.2072, 0.8396], ["O", 0.1759, 0.238, 0.8388], ["O", 0.1941, 0.9915, 0.508], ["Mg", 0.9881, 0.5204, 0.7828], ["O", 0.7067, 0.4191, 0.9524], ["Mg", 0.695, 0.4212, 0.6831], ["Mg", 0.8624, 0.9181, 0.5047], ["P", 0.4737, 0.5391, 0.7406], ["O", 0.7104, 0.1843, 0.4573], ["Mg", 0.556, 0.8822, 0.8239], ["O", 0.1957, 0.7845, 0.7156], ["Mg", 0.8926, 0.7293, 0.894], ["P", 0.4542, 0.133, 0.8534], ["O", 0.6282, 0.636, 0.441], ["O", 0.0453, 0.1516, 0.6381], ["Mg", 0.4164, 0.3284, 0.511], ["O", 0.7772, 0.1844, 0.7561], ["O", 0.9919, 0.182, 0.7245], ["O", 0.1261, 0.1374, 0.4315], ["O", 0.9531, 0.6556, 0.6139]]}, "structure_after_r2scan": {"lattice_angstrom": [[10.88, 0.0, 0.0], [0.0, 10.88, 0.0], [0.0, 0.0, 31.916]], "sites_fractional": [["Si", 0.0135, 0.0392, 0.4249], ["Si", 0.2463, 0.2354, 0.4278], ["Si", 0.9729, 0.467, 0.4249], ["Si", 0.2673, 0.7918, 0.4297], ["Si", 0.4882, 0.9816, 0.4249], ["Si", 0.7653, 0.2641, 0.4184], ["Si", 0.5205, 0.5321, 0.4358], ["Si", 0.7353, 0.7358, 0.4291], ["Si", 0.133, 0.3778, 0.3849], ["Si", 0.3813, 0.1268, 0.3834], ["Si", 0.1206, 0.8842, 0.3856], ["Si", 0.3722, 0.6312, 0.3903], ["Si", 0.6153, 0.3855, 0.3866], ["Si", 0.876, 0.1282, 0.3775], ["Si", 0.6287, 0.8721, 0.3833], ["Si", 0.8744, 0.6246, 0.3856], ["Si", 0.0074, 0.2556, 0.34], ["Si", 0.2509, 0.002, 0.3417], ["Si", 0.0008, 0.7504, 0.343], ["Si", 0.2541, 0.5063, 0.3432], ["Si", 0.5025, 0.2544, 0.3417], ["Si", 0.7487, 0.9976, 0.34], ["Si", 0.4974, 0.7487, 0.3427], ["Si", 0.7486, 0.5009, 0.3423], ["Si", 0.125, 0.125, 0.2983], ["Si", 0.375, 0.375, 0.2983], ["Si", 0.125, 0.625, 0.2983], ["Si", 0.375, 0.875, 0.2983], ["Si", 0.625, 0.125, 0.2983], ["Si", 0.875, 0.375, 0.2983], ["Si", 0.625, 0.625, 0.2983], ["Si", 0.875, 0.875, 0.2983], ["Si", 0.0, 0.0, 0.2557], ["Si", 0.25, 0.25, 0.2557], ["Si", 0.0, 0.5, 0.2557], ["Si", 0.25, 0.75, 0.2557], ["Si", 0.5, 0.0, 0.2557], ["Si", 0.75, 0.25, 0.2557], ["Si", 0.5, 0.5, 0.2557], ["Si", 0.75, 0.75, 0.2557], ["Si", 0.125, 0.375, 0.213], ["Si", 0.375, 0.125, 0.213], ["Si", 0.125, 0.875, 0.213], ["Si", 0.375, 0.625, 0.213], ["Si", 0.625, 0.375, 0.213], ["Si", 0.875, 0.125, 0.213], ["Si", 0.625, 0.875, 0.213], ["Si", 0.875, 0.625, 0.213], ["Si", 0.0, 0.25, 0.1704], ["Si", 0.25, 0.0, 0.1704], ["Si", 0.0, 0.75, 0.1704], ["Si", 0.25, 0.5, 0.1704], ["Si", 0.5, 0.25, 0.1704], ["Si", 0.75, 0.0, 0.1704], ["Si", 0.5, 0.75, 0.1704], ["Si", 0.75, 0.5, 0.1704], ["Si", 0.125, 0.125, 0.1278], ["Si", 0.375, 0.375, 0.1278], ["Si", 0.125, 0.625, 0.1278], ["Si", 0.375, 0.875, 0.1278], ["Si", 0.625, 0.125, 0.1278], ["Si", 0.875, 0.375, 0.1278], ["Si", 0.625, 0.625, 0.1278], ["Si", 0.875, 0.875, 0.1278], ["Si", 0.001, 0.995, 0.0835], ["Si", 0.254, 0.2482, 0.0861], ["Si", 0.9988, 0.4972, 0.0842], ["Si", 0.2443, 0.7603, 0.0845], ["Si", 0.5038, 0.9909, 0.0851], ["Si", 0.7565, 0.246, 0.0854], ["Si", 0.4977, 0.5016, 0.0862], ["Si", 0.7551, 0.7433, 0.0826], ["Si", 0.1327, 0.3756, 0.0439], ["Si", 0.3727, 0.1131, 0.0453], ["Si", 0.1164, 0.8706, 0.0357], ["Si", 0.3767, 0.6386, 0.0455], ["Si", 0.6193, 0.3663, 0.0468], ["Si", 0.8819, 0.1227, 0.0409], ["Si", 0.6294, 0.8695, 0.0397], ["Si", 0.8705, 0.6092, 0.0371], ["Si", 0.0259, 0.2364, 1.0], ["Si", 0.2303, 0.0239, 0.9972], ["Si", 0.0139, 0.7129, 0.9935], ["Si", 0.2439, 0.5259, 0.0046], ["Si", 0.516, 0.2209, 0.0046], ["Si", 0.7301, 0.0211, 0.0001], ["Si", 0.5207, 0.7239, 0.9974], ["Si", 0.7127, 0.494, 0.9975], ["O", 0.7688, 0.5669, 0.6524], ["O", 0.3502, 0.4363, 0.7293], ["O", 0.4502, 0.2786, 0.9635], ["Mg", 0.7733, 0.7518, 0.6451], ["Mg", 0.4545, 0.5859, 0.542], ["O", 0.1809, 0.3653, 0.597], ["O", 0.3055, 0.4756, 0.5415], ["O", 0.4407, 0.4664, 0.6311], ["O", 0.7267, 0.0399, 0.518], ["P", 0.1638, 0.8559, 0.515], ["O", 0.0374, 0.295, 0.5121], ["O", 0.8696, 0.3614, 0.4338], ["O", 0.5644, 0.4532, 0.5617], ["O", 0.598, 0.5958, 0.9888], ["O", 0.5016, 0.5695, 0.8994], ["O", 0.0711, 0.5027, 0.5457], ["O", 0.5762, 0.4564, 0.7252], ["Mg", 0.8241, 0.3046, 0.9254], ["Mg", 0.0246, 0.0254, 0.7543], ["O", 0.0292, 0.827, 0.5253], ["P", 0.1766, 0.7648, 0.8598], ["P", 0.1054, 0.0379, 0.6297], ["O", 0.8381, 0.333, 0.6978], ["O", 0.3513, 0.1029, 0.8142], ["O", 0.0398, 0.7612, 0.8566], ["O", 0.1916, 0.9753, 0.7701], ["Mg", 0.3572, 0.6292, 0.6411], ["O", 0.4831, 0.7623, 0.9473], ["P", 0.5634, 0.8067, 0.6077], ["Mg", 0.4974, 0.449, 0.9457], ["P", 0.8991, 0.5399, 0.6339], ["P", 0.2462, 0.3184, 0.8673], ["O", 0.2398, 0.813, 0.5527], ["P", 0.5133, 0.3837, 0.6019], ["O", 0.3034, 0.0094, 0.953], ["P", 0.8661, 0.0162, 0.9206], ["P", 0.9393, 0.4929, 0.8669], ["O", 0.4678, 0.0197, 0.8748], ["O", 0.3049, 0.43, 0.8491], ["O", 0.3827, 0.8839, 0.4393], ["O", 0.4731, 0.6991, 0.5929], ["O", 0.4837, 0.7734, 0.8699], ["O", 0.5068, 0.133, 0.7412], ["P", 0.2202, 0.4564, 0.7076], ["P", 0.9898, 0.4239, 0.5145], ["Mg", 0.3257, 0.9222, 0.5932], ["O", 0.2612, 0.8102, 0.6408], ["Mg", 0.3621, 0.8988, 0.9066], ["O", 0.7962, 0.8032, 0.467], ["O", 0.1546, 0.1565, 0.9868], ["O", 0.9262, 0.6604, 0.7495], ["O", 0.1977, 0.3405, 0.9117], ["Mg", 0.64, 0.1313, 0.7889], ["O", 0.1297, 0.6124, 0.9853], ["O", 0.9026, 0.8876, 0.7616], ["Mg", 0.1152, 0.1439, 0.4969], ["P", 0.5518, 0.7007, 0.9048], ["O", 0.3198, 0.4953, 0.9625], ["O", 0.0503, 0.9327, 0.6054], ["O", 0.7162, 0.7668, 0.7355], ["P", 0.5242, 0.2003, 0.6991], ["P", 0.6406, 0.1181, 0.4931], ["O", 0.1259, 0.4955, 0.7406], ["O", 0.2042, 0.7693, 0.4764], ["O", 0.2291, 0.5654, 0.6783], ["O", 0.5469, 0.0323, 0.4687], ["O", 0.2359, 0.6908, 0.8963], ["O", 0.9867, 0.0843, 0.8134], ["O", 0.625, 0.1256, 0.9905], ["Mg", 0.2937, 0.2051, 0.9426], ["Mg", 0.3626, 0.0255, 0.7565], ["O", 0.0382, 0.4698, 0.8328], ["O", 0.9891, 0.0316, 0.9409], ["O", 0.6363, 0.3434, 0.6222], ["O", 0.4461, 0.6431, 0.7097], ["O", 0.3565, 0.2193, 0.8811], ["Mg", 0.1654, 0.0475, 0.8262], ["O", 0.5681, 0.218, 0.5139], ["O", 0.2344, 0.0741, 0.612], ["O", 0.4446, 0.8642, 0.7728], ["Mg", 0.0075, 0.3092, 0.6671], ["O", 0.2245, 0.9007, 0.8644], ["O", 0.288, 0.2557, 0.4755], ["O", 0.2034, 0.6019, 0.5963], ["O", 0.4071, 0.1977, 0.6745], ["O", 0.5839, 0.797, 0.6561], ["O", 0.9667, 0.0301, 0.4722], ["O", 0.8808, 0.3616, 0.871], ["Mg", 0.2686, 0.8099, 0.7709], ["O", 0.9996, 0.531, 0.9082], ["O", 0.4583, 0.5646, 0.784], ["P", 0.2388, 0.8741, 0.6834], ["Mg", 0.978, 0.2629, 0.8274], ["P", 0.8553, 0.7787, 0.7351], ["Mg", 0.2908, 0.2553, 0.6302], ["Mg", 0.8532, 0.9639, 0.8231], ["O", 0.4995, 0.9258, 0.5954], ["O", 0.9538, 0.3107, 0.9661], ["O", 0.8474, 0.5905, 0.8542], ["O", 0.8893, 0.4223, 0.608], ["O", 0.4294, 0.2811, 0.5856], ["O", 0.692, 0.7888, 0.5896], ["O", 0.9917, 0.5113, 0.6684], ["O", 0.1886, 0.3364, 0.6851], ["P", 0.1962, 0.4815, 0.5723], ["Mg", 0.3805, 0.5916, 0.8393], ["O", 0.6855, 0.7192, 0.9088], ["O", 0.9116, 0.3438, 0.7735], ["O", 0.8586, 0.92, 0.8851], ["O", 0.2421, 0.7084, 0.8202], ["O", 0.682, 0.9781, 0.8119], ["P", 0.871, 0.2569, 0.7375], ["Mg", 0.5384, 0.8001, 0.7214], ["O", 0.7733, 0.96, 0.9565], ["O", 0.9009, 0.7901, 0.6887], ["O", 0.8051, 0.1357, 0.9069], ["O", 0.8553, 0.4357, 0.5239], ["O", 0.1373, 0.9799, 0.6761], ["O", 0.3553, 0.9317, 0.6994], ["Mg", 0.1719, 0.5358, 0.9223], ["Mg", 0.7467, 0.4025, 0.5716], ["Mg", 0.0583, 0.6488, 0.7025], ["O", 0.473, 0.4928, 0.4815], ["O", 0.0196, 0.4986, 0.4727], ["Mg", 0.0827, 0.7521, 0.5891], ["O", 0.9502, 0.7535, 0.9523], ["O", 0.547, 0.2098, 0.8351], ["O", 0.1602, 0.2407, 0.8412], ["O", 0.196, 0.988, 0.5053], ["Mg", 0.9807, 0.5119, 0.7779], ["O", 0.7025, 0.4183, 0.954], ["Mg", 0.6872, 0.4187, 0.679], ["Mg", 0.8646, 0.9175, 0.5052], ["P", 0.4647, 0.5307, 0.7382], ["O", 0.7181, 0.1799, 0.457], ["Mg", 0.5416, 0.8868, 0.8241], ["O", 0.1808, 0.7835, 0.7144], ["Mg", 0.8852, 0.7339, 0.8951], ["P", 0.44, 0.1349, 0.8494], ["O", 0.6289, 0.6352, 0.4419], ["O", 0.0303, 0.1512, 0.6362], ["Mg", 0.4178, 0.3308, 0.5154], ["O", 0.7638, 0.1811, 0.7517], ["O", 0.9821, 0.1799, 0.7233], ["O", 0.1274, 0.14, 0.4323], ["O", 0.9344, 0.6608, 0.6113]]}, "definitions": "The barrier for holes is the channel's valence edge less the insulator's, and that for electrons is the insulator's conduction edge less the channel's. By our own rule, the glass's valence edge passes over one filled level for every 20 anions, which in oxides usually puts it 0.2 to 0.7 eV under the highest, and with nitrogen can put it further. Its conduction edge passes over up to as many empty levels that are spread over fewer than ten atoms.", "run_times": ["r²SCAN and HSE06 on the channel's crystal in our DFT code (8 atoms): 26 s on 16 vCPUs (Intel Xeon).", "melt, quench and vibrations of the glass with PET-MAD, 6 runs (117 atoms): 2,552 to 2,746 s each on 4 vCPUs (AMD EPYC).", "r²SCAN relaxation of the glass in our DFT code, 6 runs (117 atoms): 123 to 1,277 s each on 16 vCPUs (AMD EPYC, Intel Xeon).", "levels of the glass in our DFT code, once with HSE06 and twice with dielectric-dependent PBE0, 6 runs (117 atoms): 252 to 378 s each on 16 vCPUs (AMD EPYC, Intel Xeon).", "melt and quench of the insulator on the channel with PET-MAD, 10 runs (234 atoms): 1,162 to 1,395 s each on 16 vCPUs (AMD EPYC, Intel Xeon).", "r²SCAN relaxation of the stack in our DFT code, 10 runs (234 atoms): 150 to 381 s each on 16 vCPUs (Intel Xeon)."]}